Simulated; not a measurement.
{"formula": "Na3Yb2CrO6", "space_group": "C2/m", "property": "electric field gradients and quadrupole couplings", "method": {"name": "r²SCAN+U (U = 1 eV on Cr)", "program": "dft", "known_error": "In our tests on 74 crystals, none a known magnet or with a U, 83 quadrupole couplings lay typically 10% from the measured ones, but small ones can be far off, and in four salts with nearly degenerate d orbitals Fe's Mössbauer splittings were mostly 1.6 to 3 times too large."}, "notes": ["The gradients are for atoms at rest. Vzz is the tensor's principal value of largest size. A coupling is the size of eQVzz/h, for the isotope's tabulated quadrupole moment Q (Stone, IAEA, INDC(NDS)-0833, 2021). A site's number counts its element's sites in the structure's order.", "Spin–orbit coupling is left out, which can move the gradients at and beside Yb. In our tests it moved some heavy elements' by next to nothing, and Bi's in Bi₂Se₃ by over half.", "The gradients are those of the magnetic state, whose order, uneven filling of the orbitals or slight distortion can give a site a gradient or an asymmetry that the structure's symmetry forbids. Where it makes a site's atoms differ, the largest is given. An NQR line leaves out the hyperfine field of that order, which would split it.", "The remaining notes are on the crystal's structure and ground state.", "r²SCAN binds trivalent Yb too weakly, by about 0.6 eV for each Yb atom beyond its usual error, and divalent YbCl₂ by 0.4, in our tests against measurement. It also puts Yb's filled 4f levels too high, which narrows the gap of a compound of divalent Yb or closes it.", "Beside the open 4f shell of trivalent Ce, Eu or Yb, the gap in r²SCAN+U usually opens at the 4f levels, and was 4 to 8 times too narrow in our tests on five oxides.", "r²SCAN+U can choose the wrong magnetic order, or give one to a crystal that really has none."], "caution": "The crystal's structure or ground state is in some doubt; see the notes after the results.", "values": {"sites": {"Na1": {"Vzz_1e21_V_per_m2": -1.24, "asymmetry": 0.7, "Vzz_axis": "at 39° to its shortest bond (to O)", "isotope": "23Na", "quadrupole_coupling_size_MHz": 3.11, "highest_NQR_line_MHz": 1.68}, "Na2": {"Vzz_1e21_V_per_m2": -1.01, "asymmetry": 0.13, "Vzz_axis": "at 61° to its shortest bond (to O)", "isotope": "23Na", "quadrupole_coupling_size_MHz": 2.54, "highest_NQR_line_MHz": 1.27}, "Yb": {"Vzz_1e21_V_per_m2": null}, "Cr": {"Vzz_1e21_V_per_m2": -0.38, "asymmetry": 0.21, "isotope": "53Cr", "quadrupole_coupling_size_MHz": 1.39, "highest_NQR_line_MHz": 0.699}, "O1": {"Vzz_1e21_V_per_m2": 3.92, "asymmetry": 0.13, "isotope": "17O", "quadrupole_coupling_size_MHz": 2.42, "highest_NQR_line_MHz": 0.725}, "O2": {"Vzz_1e21_V_per_m2": 3.97, "asymmetry": 0.21, "isotope": "17O", "quadrupole_coupling_size_MHz": 2.45, "highest_NQR_line_MHz": 0.73}}}, "structure": {"cell": {"a": 5.58, "b": 9.673, "c": 5.725, "beta": 108.75}, "sites": [["Na", "2a", 0, 0, 0], ["Na", "4g", 0, 0.3414, 0], ["Yb", "4h", 0, 0.167, 0.5], ["Cr", "2d", 0, 0.5, 0.5], ["O", "4i", 0.2559, 0, 0.7041], ["O", "8j", 0.2241, 0.3444, 0.7076]], "relaxed_in": "r²SCAN+U (U = 1 eV on Cr)", "starting_structure": "a calculated one from the Open Quantum Materials Database"}, "ground_state": {"method": "r²SCAN+U", "program": "dft", "energy_above_hull_meV_per_atom": 42, "magnetic_order": "antiferromagnetic", "kind_of_order_is_decided_in_this_method": false}, "notes_on_the_results": {"notes": ["In 10²¹ V/m², Vzz comes out as +12.9 (asymmetry 0.06) at Yb. That isn't given as a value, since the f shell may be partly filled, and this calculation can't be relied on for which of its orbitals are filled.", "The remaining notes are on the crystal's structure and ground state.", "The magnetic order is undecided, since the lowest states are too close to rank with confidence.", "A further run with spin–orbit coupling ended with markedly other moments than the ground state's, which may or may not be the coupling's doing."]}, "run_times": {"this_property": ["r²SCAN+U single point with electric field gradients (24 atoms, 147 k-points, spin-polarised): 4.4 min on 16 vCPUs (Intel Xeon)."]}}